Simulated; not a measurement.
{"material": "amorphous Zr₆₀Bi₄₀ oxide", "nominal_atomic_percent": {"Bi": 14.29, "O": 64.29, "Zr": 21.43}, "how_its_cells_were_made": "The learned potential PET-MAD-S 1.6 cooled 6 melts of about 98 atoms (starting temperature 4000 to 4300 K) at 87 to 95 K/ps, with its pressure corrected to DFT's, to 45% of their starting temperature, and then to 300 K in a few ps. VASP, in r²SCAN+rVV10 without spin, then relaxed each glass's atoms and volume at 0 K. Springs kept the hot anions from pairing. So fast a quench leaves more disorder than a real glass has, and the composition may really crystallise or unmix.", "cell": "Number 1 of 6. One cell's values scatter about the glass's.", "atoms_in_the_cell": {"Bi": 14, "O": 63, "Zr": 21}, "structure": {"method": "A learned potential's quench, last relaxed in r²SCAN+rVV10 by our DFT code.", "cubic_cell_side_angstrom": 11.189, "positions_angstrom": {"Bi": [[2.52, 3.02, 9.85], [0.28, 6.37, 8.63], [7.89, 6.77, 10.51], [8.01, 2.93, 0.28], [3.88, 1.37, 6.03], [8.02, 3.93, 4.6], [1.95, 9.31, 9.78], [0.64, 3.76, 5.11], [7.14, 7.05, 3.29], [7.83, 0.82, 7.94], [8.46, 10.89, 3.98], [9.39, 3.78, 8.45], [2.87, 8.49, 6.6], [4.13, 5.17, 5.17]], "O": [[0.84, 2.96, 3.21], [1.59, 5.55, 4.57], [8.77, 5.01, 0.01], [5.9, 10.68, 8.22], [3.43, 10.66, 10.8], [5.39, 7.69, 7.37], [10.03, 4.54, 4.08], [3.98, 0.94, 1.88], [2.84, 4.08, 1.32], [6.44, 0.97, 0.42], [6.33, 5.74, 9.25], [5.47, 5.7, 3.59], [4.66, 3.34, 3.03], [1.66, 2.69, 7.91], [4.35, 10.03, 5.78], [6.56, 10.84, 2.55], [5.25, 5.28, 7.04], [6.01, 3.56, 0.89], [2.55, 10.92, 3.63], [7.79, 2.13, 2.98], [3.92, 6.08, 10.99], [6.4, 9.09, 4.56], [4.09, 9.29, 2.17], [10.56, 0.58, 3.65], [9.54, 0.68, 0.8], [4.28, 8.26, 9.69], [8.01, 11.18, 9.9], [9.36, 9.3, 10.91], [7.94, 5.05, 2.73], [5.48, 2.59, 6.62], [0.61, 10.08, 0.21], [3.6, 7.29, 5.0], [2.79, 2.73, 4.78], [1.37, 8.54, 5.1], [0.89, 9.11, 2.62], [4.95, 1.85, 9.33], [8.91, 6.29, 8.6], [5.99, 6.73, 1.2], [7.54, 3.01, 9.36], [10.22, 1.87, 9.46], [7.92, 8.19, 7.09], [9.01, 9.63, 2.26], [11.16, 8.31, 7.79], [1.39, 4.81, 10.21], [0.39, 7.25, 10.57], [5.2, 0.99, 4.34], [2.46, 8.28, 0.5], [9.83, 10.88, 8.02], [7.68, 4.24, 7.18], [1.05, 0.12, 6.18], [10.3, 3.46, 1.24], [7.87, 10.59, 6.32], [0.5, 6.43, 2.05], [10.03, 9.49, 5.0], [9.92, 2.39, 6.8], [3.24, 6.53, 2.24], [0.93, 0.08, 9.18], [6.14, 9.46, 0.06], [2.47, 6.68, 8.02], [9.2, 7.1, 1.48], [7.62, 6.08, 5.25], [3.95, 4.29, 8.99], [1.45, 1.18, 1.4]], "Zr": [[9.85, 5.23, 2.01], [2.8, 2.49, 2.65], [7.2, 6.26, 7.25], [4.79, 4.98, 1.67], [5.3, 0.07, 10.12], [4.9, 10.26, 3.75], [1.94, 6.09, 0.49], [10.84, 1.72, 2.01], [9.62, 9.21, 6.9], [10.56, 8.56, 1.21], [0.72, 10.4, 4.44], [6.19, 9.37, 6.63], [4.34, 6.39, 8.84], [2.42, 10.47, 1.54], [7.76, 10.44, 0.72], [1.87, 7.22, 3.55], [5.88, 1.77, 2.33], [5.76, 3.55, 8.32], [10.26, 11.13, 10.17], [4.58, 8.09, 0.5], [0.28, 1.26, 7.65]]}}, "density": {"method": "The volume that VASP's r²SCAN+rVV10 gave after the learned potential's quench.", "known_error": "It was 4% from the measured density (root mean square) in 45 oxide glasses and dense films.", "g_per_cm3": 6.93}, "thermal_conductivity": {"method": "Calculated by the harmonic theory of Allen and Feldman, in r²SCAN+rVV10 without spin, by our plane-wave PAW DFT code. That relaxed the cell's atoms again at its volume, to 0.003 eV/Å, and found its force constants by perturbation theory, at 500 eV and Γ. They were interpolated to 4×4×4 wavevectors, with the long-ranged forces of the Born charges. A mode's diffusivity sums its couplings to the others by the heat flux, and we gave that sum's delta function a Gaussian's standard deviation of 1 meV, which is four spacings of the lower half of the modes. The modes have Bose–Einstein statistics, and the structure is frozen at every temperature. Anharmonicity, the long free paths of sound waves, any electrons' heat and a film's interfaces are left out.", "known_error": "It usually reads low, and it failed its check on films. For about 55 bulk oxide glasses at room temperature, it gave a median 0.8 of the measured value, and 0.65 to 1.1 for eight in ten. About a quarter of those were measured as diffusivities, which we multiplied by our own heat capacities. For 19 oxide and nitride films the median was 0.8 too, but that range was 0.5 to 1.6, and it predicted the changes between one laboratory's films no better than assuming none. In–Zn and In–Ga–Zn oxides read 0.45 to 0.75, and no oxide of Hf or Zr could be checked. Other temperatures are nearly unchecked, and the cold values can be much lower still, as Si₃N₄'s was at 100 K.", "at_300_k_w_per_m_k": 0.748, "along_x_y_and_z_at_300_k_w_per_m_k": [0.756, 0.771, 0.718], "by_temperature_w_per_m_k": {"100 K": 0.365, "150 K": 0.513, "200 K": 0.62, "250 K": 0.696, "300 K": 0.748, "400 K": 0.812, "500 K": 0.847, "600 K": 0.867}}, "dielectric_response": {"method": "Perturbation theory in r²SCAN+rVV10 by our DFT code, on a shifted 2×2×2 mesh, with the ions' part from the harmonic modes at Γ. One soft mode can dominate that part in a cell.", "known_error": "These weren't themselves checked against measurements. In 356 oxide cells both constants were a median 2% above those of a method in VASP, whose static constant erred by about 25% against measured oxides. That one was 1.6 to 1.8 times too high for five of nine films with much La or Zr, and only 0.4 to 0.6 of the four highest measured constants, those of Nb₂O₅, SrTa₂O₆, LaLuO₃ and a bismuth borate.", "electronic_dielectric_constant": 5.04, "static_dielectric_constant": 29.9, "mean_born_charges_e": {"Bi": 4.22, "O": -2.66, "Zr": 5.18}}, "run_times": ["r²SCAN+rVV10 relaxation, perturbation theory with a field and Allen–Feldman sums in our DFT code (98 atoms): 615 s on 16 vCPUs (AMD EPYC)."]}